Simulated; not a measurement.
{"title": "Selective deposition: the packing of a layer of aniline on bare WC(0001), ending in W", "series": [{"series": "Selective deposition: a layer of aniline on each surface", "what_changes": "the surface"}, {"series": "Selective deposition: a layer of each inhibitor on bare WC(0001), ending in W", "what_changes": "the inhibitor"}], "layer": "a layer of C₆H₆N from aniline, held by C–W and N–W bonds", "equation": "aniline → C₆H₆N* + ½ H₂", "notation": "A star marks what is bound to the surface.", "method": {"slab": "The slab was cut from the bulk crystal, with 7 atomic layers, and W outermost on both sides. The lowest 3 are held at the bulk's places. For this record DFT relaxed all but the 36 held atoms of the slab's 84 (W₄₈C₃₆), in a periodic cell of 10.07 by 10.07 Å at 120° (0.88 nm²) that is 27.5 Å high.", "dft": "Plane-wave PAW DFT, with a cutoff of 510 eV (around which the plane waves fade out), a 2×2 mesh of k-points shifted from Γ by 0.5 and 0.5 of a step, Gaussian smearing of 0.2 eV and a dipole correction. Each gas is one molecule in a box, at the same cutoff. Structures were converged on r²SCAN+rVV10's own forces, nearly always to 0.04 eV/Å, and to 0.1 unless a doubt says otherwise, by our optimiser, in which a learned potential only chooses the next point. Each energy is then a single point with a search for lower electronic states, magnetic ones included. The values in optB88-vdW, rev-vdW-DF2 and RPBE are such single points on r²SCAN+rVV10's structures, and not those methods' own minima or saddles. RPBE has no dispersion term, so can put a state that dispersion binds, as it does a large adsorbed molecule, far too high.", "form": "Its form is the product of a first reaction on the clean face: scission of one of its C–H bonds. The hydrogen that it leaves on the face is taken to go as H₂, with no barrier calculated. The fragment may well go on to lose more, which this layer leaves out.", "search": "Molecules were added one at a time, from 405 starts in all, which the potential PET-MAD (PET-MAD-S 1.6, learned from r²SCAN without spin), with D3(BJ) added, relaxed and ranked. The molecules could change their sites, and evenly spaced starts were tried too. The best were also annealed from 450 K with a second learned potential. At each listed coverage DFT took a few steps from the best few of each search, and relaxed the lowest. A lower packing may exist.", "lower_forms": "In r²SCAN+rVV10, the search for a precursor's reactions on this layer found the cell with 3 molecules 0.47 eV lower. DFT relaxed each such form, in which molecules or protons have moved. The energies below are the lowest forms', but the structures, their other properties and the run times are the first search's. RPBE wasn't run on all those forms, so some energies lack it."}, "known_errors": ["This method's transition states missed our check against measurements: r²SCAN+rVV10 put 18 of 19, mostly of small molecules on silicon and metals, lower against the gas than experiments do, and was off by 0.38 eV on average (76% of their mean size, or 3.7 decades in a rate at 250 °C), and rev-vdW-DF2 by 0.30 eV (59%). A second check judged r²SCAN+rVV10's mean errors by pass marks that we fixed beforehand. Its measurements are mostly of small molecules, and its desorptions mostly of weakly bound ones, near 200 K. The 55 free-energy barriers to desorption from metals were 22% off, mostly too high, which passes, but is no better than guessing one value for all (rev-vdW-DF2 was 30% off, mostly too low, and misses). Without Au and Ag r²SCAN+rVV10's error is 32%, which would miss. The 31 on bare oxides and graphite were 18% off, which passes (rev-vdW-DF2 was 29% off, and misses). The 20 prefactors of desorption were 1.5 decades off, mostly too high, which only just passes, but is no better than guessing one value for all. The 16 free-energy barriers to a first reaction on metals were 26% off, mostly too low, which misses (rev-vdW-DF2 was 26% off, mostly too low, and misses). The 14 free-energy barriers to a layer's decomposition on metals were 51% off, mostly too high, which misses, and is no better than guessing one value for all (rev-vdW-DF2 was 50% off, and misses). The worst was four times too high, in a perfect layer that left its fragments no free site, and 3 more layers gave no value. The 10 chances that a precursor reacts at a collision were 4.2 decades off, too high in 8, which misses, and is no better than guessing one value for all (rev-vdW-DF2 was 4.0 decades off, too high in 8, and misses). About half of those references are our estimates from the dose that saturates a face, whereas the calculation is for its best site. The 12 chances that H₂ or CH₄ reacts at a collision with a metal were 1.6 decades off, too high in 12, which passes (rev-vdW-DF2 was 1.0 decades off, too high in 10, and passes). The 43 full layers' densities were 27% off, which misses. On metals the outcome was right for 42 of 43 molecules that react on heating, and 18 of 27 that leave whole, which misses. Another 5 of its slowest cases hadn't ended. No rate was checked for a precursor of Mo, Ru or Hf, on a native oxide, or for any precursor on a layer.", "Of 30 random early layers that were searched again, twice as hard and from another seed, 28 (nine on conductors) were compared in r²SCAN+rVV10, as the other two had since been given another form. The full layer's count changed in 10 (36%), by one molecule in seven and by two in three, so its density is rough. At the same coverage the mean energy of adding moved by 0.05 eV on average (4% of its mean size), either way. The first molecule's moved by over 0.1 eV in five, and by 0.69 eV (32%) at most.", "Every molecule takes one form, that of the first on the clean face, and counts only if it lies about as close to the face as that. Later reactions, such as further bonds to the face or cross-links, are left out, as are the barriers to adding each molecule. The cell holds a whole number of molecules, so the density comes in steps of 1.14 per nm². A real layer has disorder and gaps that so small a cell can't show.", "Energies are electronic ones, extrapolated to no smearing, with no zero-point, thermal or entropy terms and no spin–orbit coupling. They hold for this slab and coverage, and the slab's size wasn't varied for this case.", "These are calculated steps on ideal slabs, and no forecast of whether or where a film grows, even where the methods agree. A rule that we built on such steps called 22 of 50 published cases of selective deposition rightly (44%), where always saying “no selectivity” gets 25."], "doubts": ["Some of these results are doubtful; see the notes after them."], "coverages": {"about": "An energy of adding is the equation's, for each molecule that was added since the row before, and is negative where that is favourable. Heights are those of each molecule's top atom above the clean face's four highest heavy atoms. The hidden share and the widest opening (a circle's diameter) are of the molecules' van der Waals spheres, seen from straight above. The spacing is the mean distance to the nearest molecule's foot. Charges are Bader's, for each molecule's largest fragment. All but the energies are r²SCAN+rVV10's.", "in_order": [{"molecules": 0, "per_nm2": 0.0, "dipole_e_Å": -0.01, "work_function_eV": 5.14}, {"molecules": 1, "per_nm2": 1.1, "energy_of_adding_eV": {"r²SCAN+rVV10": -2.32, "rev-vdW-DF2": -2.15, "optB88-vdW": -1.93, "RPBE": -0.23}, "bonds_to_the_face": {"N–W": {"for_each_molecule": 1.0, "mean_Å": 2.31}, "C–W": {"for_each_molecule": 8.0, "mean_Å": 2.32}}, "heights_Å": [2.9], "spacing_Å": 10.1, "hidden_share": 0.44, "widest_opening_Å": 4.6, "charge_e": -1.53, "dipole_e_Å": 0.66, "work_function_eV": 3.75}, {"molecules": 2, "per_nm2": 2.3, "bonds_to_the_face": {"N–W": {"for_each_molecule": 1.0, "mean_Å": 2.32}, "C–W": {"for_each_molecule": 6.0, "mean_Å": 2.32}}, "heights_Å": [3.0, 4.8], "spacing_Å": 5.2, "hidden_share": 0.76, "widest_opening_Å": 3.0, "charge_e": -1.37, "dipole_e_Å": 0.89, "work_function_eV": 3.27}, {"molecules": 3, "per_nm2": 3.4, "is": "the full layer", "energy_of_adding": "In r²SCAN+rVV10 it's -0.62 eV between the first search's packings, and -1.10 between the lowest forms found. What lowered one of the two cells may lower the other too, so it probably lies between those.", "bonds_to_the_face": {"N–W": {"for_each_molecule": 0.7, "mean_Å": 2.32}, "C–W": {"for_each_molecule": 6.7, "mean_Å": 2.35}}, "heights_Å": [2.9, 4.7, 5.5], "spacing_Å": 4.7, "hidden_share": 0.97, "widest_opening_Å": 0.6, "charge_e": -1.32, "dipole_e_Å": 1.18, "work_function_eV": 2.67}, {"molecules": 4, "per_nm2": 4.6, "is": "one more than the full layer", "energy_of_adding": "In r²SCAN+rVV10 it's +0.74 eV between the first search's packings, and +1.21 between the lowest forms found. What lowered one of the two cells may lower the other too, so it probably lies between those.", "bonds_to_the_face": {"C–W": {"for_each_molecule": 4.5, "mean_Å": 2.37}, "N–W": {"for_each_molecule": 0.5, "mean_Å": 2.31}}, "heights_Å": [5.0, 5.0, 5.7, 5.7], "spacing_Å": 4.2, "hidden_share": 1.0, "widest_opening_Å": 0.0, "charge_e": -0.98, "dipole_e_Å": 1.34, "work_function_eV": 2.34}]}, "full_layer": {"criterion": "By our own criterion the layer is full once further molecules would each gain over 2.0 eV less than the first, on average. That is, roughly and within bounds of our own, how much more weakly a molecule could bind and still be taken up and stay at 200 °C.", "molecules": 3, "per_nm2": 3.4, "count_by_each_method_among_the_listed_coverages": {"r²SCAN+rVV10": 3, "rev-vdW-DF2": 3, "optB88-vdW": 3}}, "values": [{"quantity": "the energy of adding the first molecule", "eV": {"r²SCAN+rVV10": -2.32, "rev-vdW-DF2": -2.15, "optB88-vdW": -1.93, "RPBE": -0.23}, "agreement": "The slab's 3 methods with dispersion agree on the sign, and span 0.39 eV, or 17% of r²SCAN+rVV10's value. RPBE, without dispersion, has the same sign as r²SCAN+rVV10."}, {"quantity": "the mean energy of adding a molecule, up to the full layer", "eV": {"r²SCAN+rVV10": -1.71, "rev-vdW-DF2": -1.61, "optB88-vdW": -1.51}, "agreement": "The slab's 3 methods with dispersion agree on the sign, and span 0.20 eV, or 12% of r²SCAN+rVV10's value."}], "notes": ["On a 3×3 mesh of k-points, r²SCAN+rVV10 moves the first molecule's energy by +0.04 eV (2%).", "On a 3×3 mesh of k-points, r²SCAN+rVV10 moves the full layer's mean energy by +0.04 eV (2%)."], "structure": {"about": "The full layer as r²SCAN+rVV10 relaxed it, in Å, without the hydrogens on carbon. The vacuum lies along +z.", "cell_in_the_plane": [[10.07, 0.0], [-5.04, 8.72]], "molecules": ["N 2.26 6.59 16.74; C 1.46 5.41 16.50; C 0.00 5.52 16.56; C -0.70 4.28 16.07; C -0.04 2.99 16.52; C 1.43 2.97 16.32; C 2.21 4.18 16.61; H 3.16 6.35 17.17; H 1.78 7.25 17.34", "N 5.23 3.31 16.81; C 5.42 4.70 17.09; C 6.35 5.37 16.21; C 6.43 6.83 16.21; C 5.79 7.50 17.31; C 5.12 6.79 18.29; C 4.90 5.38 18.16; H 4.48 2.91 17.37; H 6.08 2.79 17.05", "N 3.72 0.17 18.62; C 5.00 0.38 18.13; C 5.29 0.05 16.81; C 6.51 0.36 16.16; C 7.48 0.99 16.98; C 7.23 1.27 18.33; C 6.01 0.96 18.92; H 3.12 -0.42 18.07; H 3.63 0.02 19.61"], "atoms_of_the_face_that_they_are_bonded_to": "W -2.48 4.30 14.54; W -2.51 7.41 14.47; W 0.01 2.88 14.44; W 0.01 5.78 14.48; W 2.51 1.46 14.44; W 2.49 4.34 14.48; W 2.52 7.25 14.57; W 4.97 0.02 14.48; W 5.03 2.96 14.50; W 5.04 5.76 14.45; W 7.57 1.45 14.49"}, "notes_on_the_results": {"doubts": ["By r²SCAN+rVV10's rates aniline → C₆H₆N* + ½ H₂ (by scission of its N–H bond) is likelier than this form, but left much more of the face open in the potential's search.", "By r²SCAN+rVV10 at 250 °C a lone molecule is about 10^3 times likelier to begin with another reaction (scission of its N–H bond). So this form may be reached only by further steps, which weren't calculated."]}, "run_times": ["search for a layer's packing with the learned potential PET-MAD and D3(BJ), 11 runs (97 to 136 atoms): 243 to 534 s each on 32 vCPUs (AMD EPYC, Intel Xeon).", "r²SCAN+rVV10 relaxation, with the learned potential PET-MAD choosing the steps, 3 runs (84 to 110 atoms): 40 to 279 s each on 16 vCPUs (AMD EPYC, Intel Xeon).", "r²SCAN+rVV10 single point, with a search for lower electronic states, 10 runs (84 to 136 atoms): 258 to 946 s each on 16 vCPUs (AMD EPYC, Intel Xeon).", "anneals by molecular dynamics, and relaxations with a learned potential, and not DFT, 4 runs (97 to 136 atoms): 98 to 220 s each on one shared H100.", "r²SCAN+rVV10 start of a relaxation, with the learned potential PET-MAD choosing the steps, 19 runs (97 to 136 atoms): 89 to 532 s each on 16 vCPUs (AMD EPYC, Intel Xeon).", "r²SCAN+rVV10 relaxation of a molecule in the DFT code, with the learned potential PET-MAD choosing the steps, 2 runs (2 to 14 atoms): 13 to 44 s each on 8 vCPUs (AMD EPYC).", "r²SCAN+rVV10 single point of a molecule in the DFT code, with a search for lower electronic states, 2 runs (2 to 14 atoms): 14 to 64 s each on 8 vCPUs (AMD EPYC).", "search for a layer's weakest molecule with the learned potential PET-MAD and D3(BJ) (123 atoms): 94 s on 16 vCPUs (Intel Xeon).", "rev-vdW-DF2 single point, with a search for lower electronic states, 6 runs (84 to 136 atoms): 133 to 170 s each on 16 vCPUs (AMD EPYC).", "optB88-vdW single point, with a search for lower electronic states, 6 runs (84 to 136 atoms): 181 to 630 s each on 16 vCPUs (AMD EPYC, Intel Xeon).", "RPBE single point, with a search for lower electronic states, 6 runs (84 to 136 atoms): 119 to 835 s each on 16 vCPUs (AMD EPYC, Intel Xeon).", "rev-vdW-DF2 single point of a molecule in the DFT code, with a search for lower electronic states, 2 runs (2 to 14 atoms): 14 to 30 s each on 8 vCPUs (AMD EPYC).", "optB88-vdW single point of a molecule in the DFT code, with a search for lower electronic states, 2 runs (2 to 14 atoms): 14 to 28 s each on 8 vCPUs (AMD EPYC).", "RPBE single point of a molecule in the DFT code, with a search for lower electronic states, 2 runs (2 to 14 atoms): 7 to 15 s each on 8 vCPUs (AMD EPYC)."]}